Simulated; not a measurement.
{"series": "GaN with n Mg on cation sites and n Si on cation sites, in a cell of 48 formula units, stress-free", "what_changes": "the number n", "about": "These values are gathered from the members' own records, and the series may have further members that aren't given here. A pair of members is compared in the methods that have both. The methods disagree on it if two put it in opposite orders, each by more than any stated margin, and it's otherwise too close to tell if one is within that margin. Signs are counted likewise. A percentage is null where the mean size is within the margin. Agreement between methods doesn't show that they're right.", "quantities": [{"quantity": "the rock salt phase's energy over the wurtzite phase's, in meV per formula unit", "methods_and_checks": ["DFT, from structures that the learned potential PET-MAD proposed. Each semilocal functional has its own relaxations, and any other method is a single point on those of r²SCAN+rVV10. Rock salt's cations are always quasi-random. The nearest checks against measurements follow, for r²SCAN+rVV10. The dopant's share past which rock salt is lower than wurtzite, against where it first appears in films: 33% off on 4 values (mark 25%). This missed our marks. It's 49% against 35 to 40% in AlScN, 37% against 58% in ZnMgO, and 19% against 30% in AlCrN."], "members": [{"member": "n = 0 (Ga48N48)", "r²SCAN+rVV10": 891.3, "r²SCAN": 947.1, "PBEsol": 860.5, "LDA": 880.6, "HSE06": 955.1, "RPA@r²SCAN": 882.7}, {"member": "n = 2 (Ga44Mg2Si2N48)", "r²SCAN+rVV10": 842.1, "r²SCAN": 896.2, "PBEsol": 802.2, "LDA": 819.0, "HSE06": 900.8}, {"member": "n = 4 (Ga40Mg4Si4N48)", "r²SCAN+rVV10": 764.0, "r²SCAN": 817.1, "PBEsol": 717.4, "LDA": 730.0, "HSE06": 817.6}, {"member": "n = 6 (Ga36Mg6Si6N48)", "r²SCAN+rVV10": 718.0, "r²SCAN": 769.1, "PBEsol": 664.2, "LDA": 673.6, "HSE06": 765.8}, {"member": "n = 8 (Ga32Mg8Si8N48)", "r²SCAN+rVV10": 675.2, "r²SCAN": 724.6, "PBEsol": 614.6, "LDA": 621.1, "HSE06": 717.9}, {"member": "n = 12 (Ga24Mg12Si12N48)", "r²SCAN+rVV10": 593.3, "r²SCAN": 639.2, "PBEsol": 520.9, "LDA": 521.1, "HSE06": 625.1}], "agreement": {"margin": 2.0, "all methods": {"on_each_member's_sign": {"agree": 6, "disagree": 0}, "on_each_pair's_order": {"agree": 15, "disagree": 0}}, "r²SCAN against r²SCAN+rVV10": {"on_each_member's_sign": {"agree": 6, "disagree": 0}, "on_each_pair's_order": {"agree": 15, "disagree": 0}, "mean_difference": 51.6, "mean_absolute_difference_as_percent_of_the_mean_size": 6.9, "mean_absolute_difference_in_changes_between_members_as_percent_of_their_mean_size": 3.2}, "PBEsol against r²SCAN+rVV10": {"on_each_member's_sign": {"agree": 6, "disagree": 0}, "on_each_pair's_order": {"agree": 15, "disagree": 0}, "mean_difference": -50.7, "mean_absolute_difference_as_percent_of_the_mean_size": 6.8, "mean_absolute_difference_in_changes_between_members_as_percent_of_their_mean_size": 13.6}, "LDA against r²SCAN+rVV10": {"on_each_member's_sign": {"agree": 6, "disagree": 0}, "on_each_pair's_order": {"agree": 15, "disagree": 0}, "mean_difference": -39.7, "mean_absolute_difference_as_percent_of_the_mean_size": 5.3, "mean_absolute_difference_in_changes_between_members_as_percent_of_their_mean_size": 20.2}, "HSE06 against r²SCAN+rVV10": {"on_each_member's_sign": {"agree": 6, "disagree": 0}, "on_each_pair's_order": {"agree": 15, "disagree": 0}, "mean_difference": 49.7, "mean_absolute_difference_as_percent_of_the_mean_size": 6.7, "mean_absolute_difference_in_changes_between_members_as_percent_of_their_mean_size": 10.5}}}, {"quantity": "the wurtzite phase's gap, in eV", "methods_and_checks": ["DFT, from structures that the learned potential PET-MAD proposed. Each semilocal functional has its own relaxations, and any other method is a single point on those of r²SCAN+rVV10. The gap counts a defect's level. The nearest checks against measurements follow. The HSE06 gap, against AlScN, AlBN, AlYN and ZnMgO films: 12% off on 13 values (mark 10%); the changes are 39% off; 7 of 8 go the right way. This missed our marks."], "members": [{"member": "n = 0 (Ga48N48)", "r²SCAN+rVV10": 2.37, "r²SCAN": 2.36, "PBEsol": 1.89, "LDA": 2.13, "HSE06": 3.26, "G₀W₀@r²SCAN": 3.6}, {"member": "n = 2 (Ga44Mg2Si2N48)", "r²SCAN+rVV10": 2.4, "r²SCAN": 2.4, "PBEsol": 1.91, "LDA": 2.15, "HSE06": 3.3}, {"member": "n = 4 (Ga40Mg4Si4N48)", "r²SCAN+rVV10": 2.25, "r²SCAN": 2.25, "PBEsol": 1.76, "LDA": 1.99, "HSE06": 3.15}, {"member": "n = 6 (Ga36Mg6Si6N48)", "r²SCAN+rVV10": 2.08, "r²SCAN": 2.08, "PBEsol": 1.59, "LDA": 1.8, "HSE06": 2.98}, {"member": "n = 8 (Ga32Mg8Si8N48)", "r²SCAN+rVV10": 2.13, "r²SCAN": 2.12, "PBEsol": 1.62, "LDA": 1.84, "HSE06": 3.03}, {"member": "n = 12 (Ga24Mg12Si12N48)", "r²SCAN+rVV10": 2.34, "r²SCAN": 2.33, "PBEsol": 1.82, "LDA": 2.04, "HSE06": 3.24}], "agreement": {"margin": 0.03, "all methods": {"on_each_member's_sign": {"agree": 6, "disagree": 0}, "on_each_pair's_order": {"agree": 12, "disagree": 0, "too_close_to_tell": 3}}, "r²SCAN against r²SCAN+rVV10": {"on_each_member's_sign": {"agree": 6, "disagree": 0}, "on_each_pair's_order": {"agree": 13, "disagree": 0, "too_close_to_tell": 2}, "mean_difference": -0.005, "mean_absolute_difference_as_percent_of_the_mean_size": 0.2, "mean_absolute_difference_in_changes_between_members_as_percent_of_their_mean_size": 3.7}, "PBEsol against r²SCAN+rVV10": {"on_each_member's_sign": {"agree": 6, "disagree": 0}, "on_each_pair's_order": {"agree": 12, "disagree": 0, "too_close_to_tell": 3}, "mean_difference": -0.497, "mean_absolute_difference_as_percent_of_the_mean_size": 22.0, "mean_absolute_difference_in_changes_between_members_as_percent_of_their_mean_size": 10.8}, "LDA against r²SCAN+rVV10": {"on_each_member's_sign": {"agree": 6, "disagree": 0}, "on_each_pair's_order": {"agree": 13, "disagree": 0, "too_close_to_tell": 2}, "mean_difference": -0.27, "mean_absolute_difference_as_percent_of_the_mean_size": 11.9, "mean_absolute_difference_in_changes_between_members_as_percent_of_their_mean_size": 18.3}, "HSE06 against r²SCAN+rVV10": {"on_each_member's_sign": {"agree": 6, "disagree": 0}, "on_each_pair's_order": {"agree": 13, "disagree": 0, "too_close_to_tell": 2}, "mean_difference": 0.898, "mean_absolute_difference_as_percent_of_the_mean_size": 39.7, "mean_absolute_difference_in_changes_between_members_as_percent_of_their_mean_size": 2.1}}}, {"quantity": "the barrier to uniform reversal by the layered hexagonal structure, in meV per formula unit", "methods_and_checks": ["DFT, from structures that the learned potential PET-MAD proposed. Each semilocal functional has its own relaxations, and any other method is a single point on those of r²SCAN+rVV10. A barrier is its top over the starting state, so it leaves out the larger climb from any lower structure on the way. Barriers have no measured values. The nearest checks against measurements follow, for r²SCAN+rVV10. The steepest slope of a uniform reversal's energy against its polarisation, in stress-free cells, against alloy films' coercive fields: 4.0 times as large on 9 values (mark 50%). This missed our marks. In clamped AlScN it's 6 times. Films switch by nuclei and moving walls. That slope's relative changes, against those of coercive fields: the changes are 39% off; 12 of 14 go the right way. This met our marks."], "members": [{"member": "n = 0 (Ga48N48)", "r²SCAN+rVV10": 490.2, "r²SCAN": 495.4, "PBEsol": 468.1, "LDA": 487.0, "HSE06": 489.7, "RPA@r²SCAN": 488.3}, {"member": "n = 2 (Ga44Mg2Si2N48)", "r²SCAN+rVV10": 475.2, "r²SCAN": 481.7, "PBEsol": 450.0, "LDA": 466.7, "HSE06": 476.5}, {"member": "n = 4 (Ga40Mg4Si4N48)", "r²SCAN+rVV10": 440.6, "r²SCAN": 448.3, "PBEsol": 414.3, "LDA": 428.2, "HSE06": 443.5}, {"member": "n = 6 (Ga36Mg6Si6N48)", "r²SCAN+rVV10": 424.4, "r²SCAN": 432.4, "PBEsol": 395.9, "LDA": 408.1, "HSE06": 427.6}, {"member": "n = 8 (Ga32Mg8Si8N48)", "r²SCAN+rVV10": 424.6, "r²SCAN": 432.9, "PBEsol": 394.5, "LDA": 404.8, "HSE06": 428.5}, {"member": "n = 12 (Ga24Mg12Si12N48)", "r²SCAN+rVV10": 405.6, "r²SCAN": 414.6, "PBEsol": 370.9, "LDA": 377.4, "HSE06": 410.3}], "agreement": {"margin": 2.0, "all methods": {"on_each_member's_sign": {"agree": 6, "disagree": 0}, "on_each_pair's_order": {"agree": 14, "disagree": 0, "too_close_to_tell": 1}}, "r²SCAN against r²SCAN+rVV10": {"on_each_member's_sign": {"agree": 6, "disagree": 0}, "on_each_pair's_order": {"agree": 14, "disagree": 0, "too_close_to_tell": 1}, "mean_difference": 7.45, "mean_absolute_difference_as_percent_of_the_mean_size": 1.7, "mean_absolute_difference_in_changes_between_members_as_percent_of_their_mean_size": 4.2}, "PBEsol against r²SCAN+rVV10": {"on_each_member's_sign": {"agree": 6, "disagree": 0}, "on_each_pair's_order": {"agree": 14, "disagree": 0, "too_close_to_tell": 1}, "mean_difference": -27.8, "mean_absolute_difference_as_percent_of_the_mean_size": 6.3, "mean_absolute_difference_in_changes_between_members_as_percent_of_their_mean_size": 13.5}, "LDA against r²SCAN+rVV10": {"on_each_member's_sign": {"agree": 6, "disagree": 0}, "on_each_pair's_order": {"agree": 14, "disagree": 0, "too_close_to_tell": 1}, "mean_difference": -14.7, "mean_absolute_difference_as_percent_of_the_mean_size": 3.3, "mean_absolute_difference_in_changes_between_members_as_percent_of_their_mean_size": 27.5}, "HSE06 against r²SCAN+rVV10": {"on_each_member's_sign": {"agree": 6, "disagree": 0}, "on_each_pair's_order": {"agree": 14, "disagree": 0, "too_close_to_tell": 1}, "mean_difference": 2.58, "mean_absolute_difference_as_percent_of_the_mean_size": 0.6, "mean_absolute_difference_in_changes_between_members_as_percent_of_their_mean_size": 5.8}}}, {"quantity": "the barrier on the lowest free path found, in meV per formula unit", "methods_and_checks": ["DFT, from structures that the learned potential PET-MAD proposed. Each semilocal functional has its own relaxations, and any other method is a single point on those of r²SCAN+rVV10. A barrier is its top over the starting state, so it leaves out the larger climb from any lower structure on the way. On a free path the rows of atoms needn't reverse in step, so its barrier depends on the cell's size. The main method is r²SCAN+rVV10. The other methods have only the saddle that is highest in the main one. Barriers have no measured values. The nearest checks against measurements follow, for r²SCAN+rVV10. The steepest slope of a uniform reversal's energy against its polarisation, in stress-free cells, against alloy films' coercive fields: 4.0 times as large on 9 values (mark 50%). This missed our marks. In clamped AlScN it's 6 times. Films switch by nuclei and moving walls. That slope's relative changes, against those of coercive fields: the changes are 39% off; 12 of 14 go the right way. This met our marks."], "members": [{"member": "n = 0 (Ga48N48)", "r²SCAN+rVV10": 126.2, "r²SCAN": 120.0, "PBEsol": 118.5, "LDA": 126.6, "HSE06": 116.4}, {"member": "n = 2 (Ga44Mg2Si2N48)", "r²SCAN+rVV10": 119.2, "r²SCAN": 113.2, "PBEsol": 112.0, "LDA": 119.7, "HSE06": 109.9}, {"member": "n = 4 (Ga40Mg4Si4N48)", "r²SCAN+rVV10": 106.5, "r²SCAN": 101.0, "PBEsol": 100.1, "LDA": 106.7, "HSE06": 97.7}, {"member": "n = 6 (Ga36Mg6Si6N48)", "r²SCAN+rVV10": 97.7, "r²SCAN": 92.1, "PBEsol": 91.9, "LDA": 98.7, "HSE06": 89.0}, {"member": "n = 8 (Ga32Mg8Si8N48)", "r²SCAN+rVV10": 103.6, "r²SCAN": 98.2, "PBEsol": 98.1, "LDA": 104.7, "HSE06": 95.2}, {"member": "n = 12 (Ga24Mg12Si12N48)", "r²SCAN+rVV10": 109.6, "r²SCAN": 105.3, "PBEsol": 103.5, "LDA": 108.8, "HSE06": 104.1}], "agreement": {"margin": 2.0, "all methods": {"on_each_member's_sign": {"agree": 6, "disagree": 0}, "on_each_pair's_order": {"agree": 14, "disagree": 0, "too_close_to_tell": 1}}, "r²SCAN against r²SCAN+rVV10": {"on_each_member's_sign": {"agree": 6, "disagree": 0}, "on_each_pair's_order": {"agree": 15, "disagree": 0}, "mean_difference": -5.5, "mean_absolute_difference_as_percent_of_the_mean_size": 5.0, "mean_absolute_difference_in_changes_between_members_as_percent_of_their_mean_size": 5.9}, "PBEsol against r²SCAN+rVV10": {"on_each_member's_sign": {"agree": 6, "disagree": 0}, "on_each_pair's_order": {"agree": 14, "disagree": 0, "too_close_to_tell": 1}, "mean_difference": -6.45, "mean_absolute_difference_as_percent_of_the_mean_size": 5.8, "mean_absolute_difference_in_changes_between_members_as_percent_of_their_mean_size": 8.1}, "LDA against r²SCAN+rVV10": {"on_each_member's_sign": {"agree": 6, "disagree": 0}, "on_each_pair's_order": {"agree": 14, "disagree": 0, "too_close_to_tell": 1}, "mean_difference": 0.4, "mean_absolute_difference_as_percent_of_the_mean_size": 0.6, "mean_absolute_difference_in_changes_between_members_as_percent_of_their_mean_size": 6.2}, "HSE06 against r²SCAN+rVV10": {"on_each_member's_sign": {"agree": 6, "disagree": 0}, "on_each_pair's_order": {"agree": 15, "disagree": 0}, "mean_difference": -8.42, "mean_absolute_difference_as_percent_of_the_mean_size": 7.6, "mean_absolute_difference_in_changes_between_members_as_percent_of_their_mean_size": 12.6}}}, {"quantity": "the polarisation that reverses by the layered hexagonal structure, in μC/cm²", "methods_and_checks": ["DFT, from structures that the learned potential PET-MAD proposed. Each semilocal functional has its own relaxations, and any other method is a single point on those of r²SCAN+rVV10. The nearest checks against measurements follow, for r²SCAN+rVV10. The polarisation, against the remanent one of AlScN, AlBN, AlYN, AlGdN, GaScN and ZnMgO films: 7% off on 15 values (mark 10%); the changes are 37% off; 6 of 6 go the right way. This met our marks."], "members": [{"member": "n = 0 (Ga48N48)", "r²SCAN+rVV10": 134.2, "r²SCAN": 133.5, "PBEsol": 133.7, "LDA": 136.6}, {"member": "n = 2 (Ga44Mg2Si2N48)", "r²SCAN+rVV10": 134.5, "r²SCAN": 133.9, "PBEsol": 134.1, "LDA": 136.9}, {"member": "n = 4 (Ga40Mg4Si4N48)", "r²SCAN+rVV10": 134.9, "r²SCAN": 134.3, "PBEsol": 134.5, "LDA": 137.2}, {"member": "n = 6 (Ga36Mg6Si6N48)", "r²SCAN+rVV10": 134.7, "r²SCAN": 134.1, "PBEsol": 134.3, "LDA": 137.0}, {"member": "n = 8 (Ga32Mg8Si8N48)", "r²SCAN+rVV10": 134.5, "r²SCAN": 133.9, "PBEsol": 134.0, "LDA": 136.7}, {"member": "n = 12 (Ga24Mg12Si12N48)", "r²SCAN+rVV10": 133.7, "r²SCAN": 133.2, "PBEsol": 133.1, "LDA": 135.7}], "agreement": {"margin": 0.3, "all methods": {"on_each_member's_sign": {"agree": 6, "disagree": 0}, "on_each_pair's_order": {"agree": 7, "disagree": 0, "too_close_to_tell": 8}}, "r²SCAN against r²SCAN+rVV10": {"on_each_member's_sign": {"agree": 6, "disagree": 0}, "on_each_pair's_order": {"agree": 8, "disagree": 0, "too_close_to_tell": 7}, "mean_difference": -0.6, "mean_absolute_difference_as_percent_of_the_mean_size": 0.4, "mean_absolute_difference_in_changes_between_members_as_percent_of_their_mean_size": 13.3}, "PBEsol against r²SCAN+rVV10": {"on_each_member's_sign": {"agree": 6, "disagree": 0}, "on_each_pair's_order": {"agree": 9, "disagree": 0, "too_close_to_tell": 6}, "mean_difference": -0.467, "mean_absolute_difference_as_percent_of_the_mean_size": 0.3, "mean_absolute_difference_in_changes_between_members_as_percent_of_their_mean_size": 18.7}, "LDA against r²SCAN+rVV10": {"on_each_member's_sign": {"agree": 6, "disagree": 0}, "on_each_pair's_order": {"agree": 8, "disagree": 0, "too_close_to_tell": 7}, "mean_difference": 2.27, "mean_absolute_difference_as_percent_of_the_mean_size": 1.7, "mean_absolute_difference_in_changes_between_members_as_percent_of_their_mean_size": 34.7}}}]}